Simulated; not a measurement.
{"formula": "CaMoO4", "space_group": "I4_1/a", "property": "relaxed structure and ground state", "method": {"name": "r²SCAN", "program": "VASP 6.6.1", "in_general": "The crystal is relaxed with density functional theory in VASP, a plane-wave PAW code, using r²SCAN, a meta-GGA functional, with spin. DFT starts from a learned potential's guess (PET-MAD or PET-OMat) where that lies near the starting structure, and from the starting structure too where the guess goes far. A few collinear magnetic orders are tried wherever a moment survives, and the relaxation keeps the starting symmetry unless such an order lowers it. All this is at 0 K, for perfectly ordered crystals, without zero-point energy, spin–orbit coupling, a Hubbard U or long-range dispersion forces. VASP gives the energies, forces and stresses, and our own optimiser moves the atoms and the cell, with the stress corrected for the finite cutoff."}, "values": {"volume_Å3_per_atom": 12.95, "density_g_per_cm3": 4.28, "formation_energy_eV_per_atom": -2.764, "cohesive_energy_eV_per_atom": 5.92, "band_gap_eV": 3.79, "least_direct_gap_eV": 3.79, "magnetic_order": "none"}, "structure": {"origin_choice": 2, "cell": {"a": 5.226, "c": 11.379}, "sites": [["Ca", "4a", 0, 0.25, 0.125], ["Mo", "4b", 0, 0.25, 0.625], ["O", "16f", 0.1508, 0.0074, 0.7098]], "relaxed_in": "r²SCAN", "starting_structure": "a measured one from the Crystallography Open Database", "before_relaxation": {"space_group": "I4_1/a", "origin_choice": 2, "cell": {"a": 5.224, "c": 11.428}, "sites": [["Ca", "4a", 0, 0.25, 0.125], ["Mo", "4b", 0, 0.25, 0.625], ["O", "16f", 0.1481, 0.0066, 0.7094]]}}, "measured": ["Measured at 298 K: a = 5.224 Å and c = 11.428 Å (Murai et al., Journal of Mineralogical and Petrological Sciences, 2023; COD 1570754). The relaxed volume is 0.3% smaller. In the measured cell, the relaxed fractional coordinates put every atom within 0.02 Å of its measured place."], "notes_on_the_results": {"notes": ["Relaxed CaMoO₄: space group I4_1/a, 12 atoms in the primitive cell, 12.95 Å³ per atom, 4.28 g/cm³", "Neighbours: Ca has 8 O (4 at 2.44 and 4 at 2.46 Å) [CaO₈ triangular dodecahedron]. Mo has 4 O at 1.78 Å [MoO₄ tetrahedron, angles 107 to 114°]. O has 1 Mo at 1.78 Å and 2 Ca at 2.44 and 2.46 Å. The shortest Ca–Mo distance is 3.70 Å, Ca–Ca 3.86 Å and Mo–Mo 3.86 Å.", "Formation energy: −2.764 eV per atom, from fcc Ca (space group Fm-3m), bcc Mo (space group Im-3m) and O₂ molecules.", "Cohesive energy: 5.92 eV per atom, from free atoms. The elements' own are Ca 2.09, Mo 5.61, O 2.81.", "Magnetism: no moments survive from a start with parallel spins.", "Band gap (r²SCAN): 3.79 eV, direct, at Γ."]}, "run_times": {"this_calculation": ["VASP, r²SCAN single point, 2 runs (12 atoms): 1.9 min (32 k-points, spin-polarised, light settings) and 2.9 min (128 k-points) on 4 vCPUs (AMD EPYC).", "The learned potential PET-OMat, finite-difference Hessian to precondition DFT's relaxation (12 atoms): 9 s on 4 vCPUs (AMD EPYC).", "VASP, r²SCAN relaxation (12 atoms, 32 k-points, 2 steps): 2.9 min on 4 vCPUs (AMD EPYC).", "VASP, r²SCAN single point with band energies (12 atoms, 75 k-points, bands at 83 k-points): 5.7 min on 4 vCPUs (AMD EPYC).", "Together these used 54 vCPU-minutes."]}}